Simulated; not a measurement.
{"formula": "Y3CuO", "space_group": "Cmcm", "property": "a calculation that gave no result", "of": {"calculation": "small strains"}, "method": {"name": "small strains, for the crystal as relaxed in r²SCAN", "program": "The DFT code for the ground state"}, "caution": "The crystal's structure or ground state is in some doubt; see the notes after the results.", "structure": {"cell": {"a": 3.594, "b": 12.058, "c": 9.406}, "sites": [["Y", "4c", 0, 0.0663, 0.25], ["Y", "8f", 0, 0.3713, 0.0639], ["Cu", "4c", 0, 0.751, 0.25], ["O", "4a", 0, 0, 0]], "relaxed_in": "r²SCAN", "starting_structure": "a calculated one from the Alexandria database"}, "ground_state": {"method": "r²SCAN", "program": "dft", "energy_above_hull_meV_per_atom": 40, "magnetic_order": "ferromagnetic", "kind_of_order_is_decided_in_this_method": false}, "notes_on_the_results": {"notes": ["A strained cell's electrons did not reach self-consistency.", "The remaining notes are on the crystal's structure and ground state.", "The magnetic order is undecided, since no order with opposed spins was tried. DFT often gives a metal weak moments that the real one lacks, so this one's may not be real."]}, "run_times": {"this_calculation": ["r²SCAN relaxation in a fixed cell for the elastic constants, 2 runs (10 atoms, 2,268 k-points, spin-polarised): 11 min (5 steps) and 14 min (7 steps) on 16 vCPUs (AMD EPYC).", "r²SCAN relaxation in a fixed cell for the elastic constants (10 atoms, 2,268 k-points, spin-polarised, 5 steps): 2.8 min on one H100 GPU.", "r²SCAN relaxation in a fixed cell for the elastic constants, with its SCF unconverged, 3 runs (10 atoms, 2,268 k-points, spin-polarised, 1 step): 12 to 19 min each on 16 vCPUs (AMD EPYC), summing to 44 min.", "r²SCAN relaxation in a fixed cell for the elastic constants, with its SCF unconverged (10 atoms, 2,268 k-points, spin-polarised, 1 step): 6.8 min on one H100 GPU.", "Together these used 18 vCPU-hours and 9.6 min of an H100."]}}